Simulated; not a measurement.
{"formula": "Mn2Pd8Sb", "space_group": "C2/m", "property": "Bader charges", "method": {"name": "r²SCAN, with Bader's analysis of the density", "program": "our DFT code", "known_error": "In our tests on over 100 crystals, our DFT code's and VASP's mean charges of an element differed by 0.01 e in the median, and by about 0.3 e at most, in perchlorates, where our DFT code's match a calculation with all the electrons."}, "notes": ["Sites are numbered by element in the order of the structure's list, and are given only where an element's atoms differ by 0.05 e or more.", "A Bader charge is not an oxidation state: in a salt it's usually smaller, and in an alloy it also counts how the atoms share the space.", "Our own script averages the atoms' charges, and gives any maximum of the density on a bond between two like atoms of a non-metal or metalloid to those atoms.", "Electrons between the atoms, as in an electride, count as an atom's unless the density has a maximum there.", "The values leave out spin–orbit coupling.", "The remaining notes are on the crystal's structure and ground state.", "r²SCAN can give a metal moments that are too large, or that the real one lacks, and can choose the wrong order."], "values": {"mean_charges_e": {"Mn": 0.91, "Pd": -0.31, "Sb": 0.64}, "charges_of_unlike_sites_e": {"Pd1": -0.32, "Pd2": -0.32, "Pd3": -0.36, "Pd4": -0.23}, "mean_basin_volumes_Å3": {"Mn": 11.1, "Pd": 16.3, "Sb": 16.9}}, "structure": {"cell": {"a": 14.094, "b": 4.054, "c": 6.113, "beta": 104.36}, "sites": [["Mn", "4i", 0.2774, 0, 0.3528], ["Pd", "4i", 0.096, 0, 0.4598], ["Pd", "4i", 0.1793, 0, 0.9172], ["Pd", "4i", 0.3504, 0, 0.7948], ["Pd", "4i", 0.4571, 0, 0.2667], ["Sb", "2a", 0, 0, 0]], "relaxed_in": "r²SCAN", "starting_structure": "a calculated one from the Alexandria database"}, "ground_state": {"method": "r²SCAN", "program": "our DFT code", "energy_above_hull_meV_per_atom": 18, "magnetic_order": "antiferromagnetic"}, "run_times": {"this_property": ["Our DFT code, r²SCAN single point with Bader charges (22 atoms, 252 k-points, spin-polarised): 2.4 min on 16 vCPUs (AMD EPYC)."]}}